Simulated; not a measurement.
{"stack_from_the_bottom_up": "Ru(0001) | 7 atomic planes of Mo(110) | Ru(0001)", "subject": "The electrical resistance and the adhesion of a thin crystalline layer between two conductors, as at the floor of a via in a chip's wiring.", "series": ["Conductors on both sides of 7 atomic planes of Mo(110) (what changes is the conductor, and with it the match of the lattices)", "Films of Mo(110) between two crystals of Ru(0001) (what changes is the film's thickness)"], "method": {"structure": "Plane-wave PAW r²SCAN in our DFT code, at 0 K, with a smooth cutoff centred on 450 eV and no spin–orbit coupling. The slab has 248 atoms and 96 Å², with vacuum beyond it and a dipole correction. Its crystals share one plane lattice, at which each bulk was relaxed along the normal. Each lead's outer planes keep that bulk's spacing, and the upper ones move as one block. The rest was relaxed with 10 k-points in the plane and 0.2 eV of Gaussian smearing, without spin.", "search": "The learned potentials PET-MAD-XS and PET-MAD proposed forms, in 360 relaxations and short anneals. Those varied each crystal's translation and twin, and the number of each lead's atoms at its face (by whole formula units), which come from or go to its bulk. 2 of 2 independent searches ended within 0.01 J/m² of PET-MAD's lowest. r²SCAN relaxed 3 forms, and the lowest that kept both leads' crystals whole is given. The faces, their terminations and orientation, and the repeat were chosen, and not searched. The interfaces were kept sharp, so mixing and reaction weren't tried.", "resistance": "Landauer transmission at zero bias between two semi-infinite perfect crystals, from plane-wave PAW DFT in our DFT code, in r²SCAN, PBEsol and LAK (the meta-GGA of Lebeda, Aschebrock and Kümmel), all on one structure. The junction's potential comes from a slab of 413 atoms, with about 15 Å or more of each crystal, k-points that span 38 Å or more, a Gaussian smearing of 0.1 eV and no search for lower electronic states. Each crystal's potential comes from a bulk run of its own. The plane waves fade out smoothly around 450 eV in r²SCAN, 360 eV in PBEsol and 570 eV in LAK. The conductance per area, G, is averaged over the electrons' energies at 300 K, with the atoms at rest, and is summed over 50 inequivalent k-points in r²SCAN, on a fixed mesh of 12×8. With G₁ and G₂ the perfect crystals' ballistic conductances, the specific resistance is 1/G − (1/G₁ + 1/G₂)/2, a formula that takes the arriving electrons' directions to be randomised. 1 fΩ m² is 10⁻¹⁵ Ω m².", "adhesion": "The work of adhesion parts two materials. A bare lead is left with a perfect, pure face, for which any atoms come from or go to its bulk, and a film stays on its other side. The stack has the same layers from both ends, so only its upper side was parted. Each half keeps the stack's plane lattice, and was shaken and relaxed by r²SCAN, with no search for reconstructions. The energies are single points with 18 k-points and 0.15 eV of smearing, extrapolated to none, each with a search for lower electronic states, which tries other magnetic orders in r²SCAN only. PBEsol and RPBE use r²SCAN's structures, scaled evenly to their own mean volume of the two leads."}, "checks_and_errors": {"resistance": "This method missed its lab check. On sharp joins of 27 pairs of elemental metals, the main method differed from the resistances measured in cold, mostly sputtered multilayers by a factor of 1.8 on average, with 16 too high, and several off by over threefold. A magnet counted by a quarter of the sum of its two spins' resistances. Without the 4 pairs that mix most in those samples the mean factor was 1.6. Where two pairs' measurements differ by over 75%, it ordered them rightly 83% of the time. Through a layer of h-BN it was many orders of magnitude under the one measurement, whose transferred sheet may not have been in clean contact. We found no usable measurement for a conducting liner, a residue or a compound's join. As a second code, SIESTA with TBtrans repeated 88 of our smaller junctions in PBEsol, on the same structures and by the same formula. Of those, 53 had a liner or residue, and 81 were drawn at random. It gave no result on 2 more. It hadn't finished 2 more. Our DFT code's whole resistance differed from SIESTA's by a median 1.9%, and by at most 17%.", "adhesion": "Works of adhesion missed our lab check, on 12 similar pairs, nearly all with Cu. Clean cells at 0 K differed from the measurements, most of which were made hot, by 99% of their size on average (10 too high).", "our_tests_of_these_stacks": "In 12 stacks, longer leads with refined k-points moved the resistance by under 4%, but by 9% through graphene. In eight, denser k-points moved the work by under 1%. Relaxing 4 Å more of each lead moved the work by up to 3%, and the resistance by up to 4% in six joins and by 5, 9 and 21% through three crystalline films. In 11 such stacks drawn at random, a search of twice the effort from another seed found a form over 0.01 J/m² lower once, by 0.08 J/m². The match matters more: Mo(001) | TiN(001) | Mo(001) had about three times the resistance and twice the adhesion with Mo[100] along TiN[110], atom for atom, as with their cube axes aligned, at 8:9 cells.", "limits": "The film has no vacancies or grain boundaries, and its atoms are at rest, so it lacks a real film's own resistivity, and its resistance needn't rise with its thickness. A real liner is often amorphous, off its formula or oxidised. A small repeat has no widely spaced misfit dislocations, and fixes the crystals' orientation and strain."}, "layers_in_r²SCAN": {"lower Ru": {"crystal": "hcp", "surface_cells": 15, "principal_strains_in_the_plane_percent": [0.9, 0.2], "strain_along_the_normal_percent": -0.3}, "Mo": {"crystal": "bcc", "surface_cells": 14, "principal_strains_in_the_plane_percent": [-0.4, -1.8], "height_from_its_lowest_atom_to_its_highest_A": 13.66, "mean_and_largest_distance_of_an_atom_from_its_crystal's_site_A": [0.04, 0.17], "least_angle_between_its_closest_rows_and_those_of_the_crystal_below_deg": 11}, "upper Ru": {"crystal": "hcp", "surface_cells": 15, "principal_strains_in_the_plane_percent": [0.9, 0.2], "strain_along_the_normal_percent": -0.3, "least_angle_between_its_closest_rows_and_those_of_the_crystal_below_deg": 11}, "atoms_added_to_the_lower_and_the_upper_lead's_perfect_face": [0, 0]}, "resistance": {"by_method": {"r²SCAN": {"specific_resistance_fOhm_m2": 1.49, "conductance_per_fOhm_m2": 0.478, "perfect_crystal's_ballistic_conductance_per_fOhm_m2": 1.67, "percent_of_channels_reflected": 71.4, "change_in_the_resistance_on_every_other_k_point_percent": -1.5}, "PBEsol": {"specific_resistance_fOhm_m2": 1.44, "conductance_per_fOhm_m2": 0.4903, "perfect_crystal's_ballistic_conductance_per_fOhm_m2": 1.66, "percent_of_channels_reflected": 70.4, "change_in_the_resistance_on_every_other_k_point_percent": -1.2}, "LAK": {"specific_resistance_fOhm_m2": 1.6, "conductance_per_fOhm_m2": 0.4567, "perfect_crystal's_ballistic_conductance_per_fOhm_m2": 1.68, "percent_of_channels_reflected": 72.8, "change_in_the_resistance_on_every_other_k_point_percent": -1.8}}, "range_across_methods_as_percent_of_their_mean": 10.5, "what_it_adds_to_a_via_of_10_by_10_nm_in_r²SCAN_ohm": 14.9}, "adhesion": {"Mo | upper Ru": {"work_of_adhesion_J_m2": {"r²SCAN": 4.98, "PBEsol": 5.26, "RPBE": 4.25}, "work_functions_of_the_parted_faces_in_r²SCAN_eV": {"lower half": 4.63, "upper half": 4.93}}}, "with_copper_for_comparison": {"Cu(111) | 7 atomic planes of Mo(110) | Cu(111)": {"specific_resistance_fOhm_m2": {"r²SCAN": 2.03, "PBEsol": 1.96, "LAK": 2.18}, "work_of_adhesion_J_m2": {"r²SCAN": 3.59, "PBEsol": 3.83, "RPBE": 2.84}}}, "bonds_and_charges_in_r²SCAN": {"lower Ru | Mo": {"spacing_of_the_two_first_layers_A": 2.28, "their_ranges_of_heights_A": [0.13, 0.11], "pairs_of_the_two_materials": {"Ru-Mo": {"shortest_A": 2.44, "within_3.48_A": {"per_nm2": 50.0, "mean_A": 2.9}}}, "atoms_at_the_interface": {"lower Ru": {"Ru": {"atoms": 15, "mean_bader_charge_e": -0.2}}, "Mo": {"Mo": {"atoms": 14, "mean_bader_charge_e": 0.2}}}}, "Mo | upper Ru": {"spacing_of_the_two_first_layers_A": 2.28, "their_ranges_of_heights_A": [0.11, 0.14], "pairs_of_the_two_materials": {"Mo-Ru": {"shortest_A": 2.45, "within_3.48_A": {"per_nm2": 52.0, "mean_A": 2.92}}}, "atoms_at_the_interface": {"Mo": {"Mo": {"atoms": 14, "mean_bader_charge_e": 0.2}}, "upper Ru": {"Ru": {"atoms": 15, "mean_bader_charge_e": -0.2}}}}, "the leads' deeper relaxed planes": {"lower Ru": {"Ru": {"atoms": 30, "mean_bader_charge_e": 0.0}}, "upper Ru": {"Ru": {"atoms": 30, "mean_bader_charge_e": 0.0}}}, "net_bader_charge_e_per_nm2": {"lower Ru": -3.1, "Mo": 6.2, "upper Ru": -3.1}}, "structure": {"about": "The relaxed slab. Its first 30 atoms and its next 30 are perfect crystal, which the lower and the upper lead continue.", "cell_A": [[8.1371, 0.0, 0.0], [1.4067, 11.8082, 0.0], [0.0, 0.0, 49.0]], "atoms_A": [["Ru", -0.001, 0.001, 8.624], ["Ru", 6.79, 2.363, 8.624], ["Ru", 5.444, 4.724, 8.624], ["Ru", 4.098, 7.086, 8.624], ["Ru", 2.752, 9.448, 8.624], ["Ru", 2.712, 0.001, 8.624], ["Ru", 1.366, 2.363, 8.624], ["Ru", 8.157, 4.724, 8.624], ["Ru", 6.81, 7.086, 8.624], ["Ru", 5.464, 9.448, 8.624], ["Ru", 5.424, 0.001, 8.624], ["Ru", 4.078, 2.363, 8.624], ["Ru", 2.732, 4.724, 8.624], ["Ru", 1.386, 7.086, 8.624], ["Ru", 8.177, 9.448, 8.624], ["Ru", 2.76, 11.02, 6.5], ["Ru", 8.145, 1.573, 6.5], ["Ru", 6.799, 3.935, 6.5], ["Ru", 5.452, 6.297, 6.5], ["Ru", 4.106, 8.658, 6.5], ["Ru", 5.473, 11.02, 6.5], ["Ru", 2.72, 1.573, 6.5], ["Ru", 1.374, 3.935, 6.5], ["Ru", 8.165, 6.297, 6.5], ["Ru", 6.819, 8.658, 6.5], ["Ru", 8.185, 11.02, 6.5], ["Ru", 5.432, 1.573, 6.5], ["Ru", 4.086, 3.935, 6.5], ["Ru", 2.74, 6.297, 6.5], ["Ru", 1.394, 8.658, 6.5], ["Ru", 7.507, 7.781, 39.439], ["Ru", 0.716, 5.419, 39.439], ["Ru", 2.062, 3.057, 39.439], ["Ru", 3.408, 0.696, 39.439], ["Ru", 6.161, 10.142, 39.439], ["Ru", 4.795, 7.781, 39.439], ["Ru", 6.141, 5.419, 39.439], ["Ru", 7.487, 3.057, 39.439], ["Ru", 0.696, 0.696, 39.439], ["Ru", 3.449, 10.142, 39.439], ["Ru", 2.082, 7.781, 39.439], ["Ru", 3.428, 5.419, 39.439], ["Ru", 4.774, 3.057, 39.439], ["Ru", 6.12, 0.696, 39.439], ["Ru", 8.873, 10.142, 39.439], ["Ru", 8.861, 6.991, 41.564], ["Ru", 2.07, 4.63, 41.564], ["Ru", 3.416, 2.268, 41.564], ["Ru", 6.169, 11.715, 41.564], ["Ru", 7.515, 9.353, 41.564], ["Ru", 6.149, 6.991, 41.564], ["Ru", 7.495, 4.63, 41.564], ["Ru", 0.704, 2.268, 41.564], ["Ru", 3.457, 11.715, 41.564], ["Ru", 4.803, 9.353, 41.564], ["Ru", 3.437, 6.991, 41.564], ["Ru", 4.783, 4.63, 41.564], ["Ru", 6.129, 2.268, 41.564], ["Ru", 8.882, 11.715, 41.564], ["Ru", 2.091, 9.353, 41.564], ["Ru", 2.857, 10.957, 14.985], ["Ru", 8.185, 1.571, 15.068], ["Ru", 6.681, 3.891, 15.027], ["Ru", 5.402, 6.39, 14.948], ["Ru", 4.152, 8.689, 14.966], ["Ru", 5.49, 10.965, 15.027], ["Ru", 2.761, 1.568, 15.002], ["Ru", 1.338, 3.938, 15.037], ["Ru", 8.05, 6.228, 14.946], ["Ru", 6.903, 8.701, 14.956], ["Ru", 8.297, 11.005, 15.05], ["Ru", 5.396, 1.501, 15.045], ["Ru", 4.047, 3.994, 14.979], ["Ru", 2.654, 6.274, 14.977], ["Ru", 1.474, 8.583, 14.934], ["Ru", 0.028, 0.02, 12.886], ["Ru", 6.787, 2.341, 12.911], ["Ru", 5.417, 4.744, 12.872], ["Ru", 4.071, 7.075, 12.822], ["Ru", 2.772, 9.441, 12.848], ["Ru", 2.733, 0.009, 12.875], ["Ru", 1.357, 2.37, 12.88], ["Ru", 8.121, 4.693, 12.871], ["Ru", 6.792, 7.097, 12.84], ["Ru", 5.496, 9.444, 12.85], ["Ru", 5.457, -0.008, 12.893], ["Ru", 4.077, 2.378, 12.891], ["Ru", 2.696, 4.718, 12.843], ["Ru", 1.35, 7.057, 12.845], ["Ru", 8.221, 9.471, 12.861], ["Ru", 2.769, 11.027, 10.749], ["Ru", 8.146, 1.578, 10.754], ["Ru", 6.783, 3.925, 10.757], ["Ru", 5.443, 6.297, 10.735], ["Ru", 4.115, 8.663, 10.747], ["Ru", 5.486, 11.028, 10.764], ["Ru", 2.723, 1.576, 10.751], ["Ru", 1.361, 3.928, 10.746], ["Ru", 8.148, 6.284, 10.733], ["Ru", 6.831, 8.671, 10.74], ["Ru", 8.2, 11.034, 10.753], ["Ru", 5.436, 1.571, 10.767], ["Ru", 4.081, 3.935, 10.744], ["Ru", 2.727, 6.292, 10.738], ["Ru", 1.397, 8.657, 10.734], ["Mo", 5.543, 5.647, 17.292], ["Mo", 6.251, 8.211, 17.268], ["Mo", 7.129, 10.795, 17.277], ["Mo", 6.729, 1.546, 17.271], ["Mo", 7.753, 4.095, 17.274], ["Mo", 8.647, 6.652, 17.277], ["Mo", 1.156, 9.2, 17.291], ["Mo", 2.031, 11.677, 17.293], ["Mo", 1.605, 2.349, 17.28], ["Mo", 2.572, 4.854, 17.255], ["Mo", 3.384, 7.439, 17.204], ["Mo", 4.175, 10.015, 17.292], ["Mo", 3.696, 0.699, 17.311], ["Mo", 4.646, 3.17, 17.303], ["Mo", 4.006, 5.323, 19.523], ["Mo", 4.854, 7.846, 19.519], ["Mo", 5.718, 10.374, 19.536], ["Mo", 5.218, 1.093, 19.545], ["Mo", 6.138, 3.621, 19.541], ["Mo", 7.015, 6.164, 19.513], ["Mo", 7.853, 8.7, 19.514], ["Mo", 8.724, 11.249, 19.54], ["Mo", 8.233, 1.965, 19.541], ["Mo", 1.009, 4.488, 19.532], ["Mo", 1.877, 7.018, 19.521], ["Mo", 2.718, 9.544, 19.527], ["Mo", 2.196, 0.272, 19.551], ["Mo", 3.115, 2.797, 19.55], ["Mo", 2.485, 4.906, 21.777], ["Mo", 3.364, 7.432, 21.766], ["Mo", 4.24, 9.961, 21.774], ["Mo", 3.72, 0.685, 21.783], ["Mo", 4.607, 3.217, 21.781], ["Mo", 5.491, 5.742, 21.771], ["Mo", 6.367, 8.267, 21.773], ["Mo", 7.244, 10.8, 21.784], ["Mo", 6.728, 1.531, 21.791], ["Mo", 7.617, 4.066, 21.784], ["Mo", 8.495, 6.594, 21.773], ["Mo", 1.234, 9.121, 21.769], ["Mo", 2.116, 11.65, 21.782], ["Mo", 1.597, 2.376, 21.786], ["Mo", 0.977, 4.484, 24.033], ["Mo", 1.858, 7.01, 24.03], ["Mo", 2.737, 9.537, 24.029], ["Mo", 2.213, 0.263, 24.032], ["Mo", 3.1, 2.798, 24.037], ["Mo", 3.982, 5.327, 24.035], ["Mo", 4.863, 7.85, 24.027], ["Mo", 5.742, 10.38, 24.026], ["Mo", 5.221, 1.107, 24.032], ["Mo", 6.107, 3.641, 24.035], ["Mo", 6.988, 6.167, 24.034], ["Mo", 7.869, 8.693, 24.032], ["Mo", 8.75, 11.226, 24.03], ["Mo", 8.23, 1.953, 24.033], ["Mo", 7.612, 4.057, 26.294], ["Mo", 8.488, 6.583, 26.291], ["Mo", 1.228, 9.114, 26.278], ["Mo", 2.117, 11.651, 26.272], ["Mo", 1.601, 2.38, 26.28], ["Mo", 2.479, 4.91, 26.291], ["Mo", 3.355, 7.436, 26.294], ["Mo", 4.237, 9.961, 26.28], ["Mo", 3.717, 0.686, 26.277], ["Mo", 4.606, 3.219, 26.288], ["Mo", 5.485, 5.748, 26.297], ["Mo", 6.362, 8.274, 26.289], ["Mo", 7.247, 10.804, 26.28], ["Mo", 6.727, 1.527, 26.283], ["Mo", 6.126, 3.636, 28.537], ["Mo", 6.976, 6.16, 28.546], ["Mo", 7.836, 8.687, 28.529], ["Mo", 8.738, 11.214, 28.519], ["Mo", 8.252, 1.934, 28.522], ["Mo", 1.0, 4.477, 28.549], ["Mo", 1.838, 7.013, 28.549], ["Mo", 2.703, 9.562, 28.524], ["Mo", 2.209, 0.278, 28.522], ["Mo", 3.125, 2.802, 28.532], ["Mo", 3.999, 5.332, 28.543], ["Mo", 4.84, 7.858, 28.539], ["Mo", 5.717, 10.392, 28.513], ["Mo", 5.229, 1.109, 28.512], ["Mo", 4.68, 3.165, 30.804], ["Mo", 5.517, 5.739, 30.861], ["Mo", 6.29, 8.327, 30.778], ["Mo", 7.211, 10.826, 30.752], ["Mo", 6.756, 1.491, 30.759], ["Mo", 7.662, 3.965, 30.773], ["Mo", 8.384, 6.516, 30.799], ["Mo", 1.097, 9.099, 30.786], ["Mo", 2.096, 11.665, 30.792], ["Mo", 1.715, 2.402, 30.791], ["Mo", 2.637, 4.963, 30.783], ["Mo", 3.288, 7.519, 30.773], ["Mo", 4.141, 9.998, 30.77], ["Mo", 3.706, 0.667, 30.781], ["Ru", 8.939, 7.05, 33.122], ["Ru", 1.951, 4.568, 33.101], ["Ru", 3.395, 2.27, 33.021], ["Ru", 6.225, 11.697, 33.061], ["Ru", 7.54, 9.305, 33.041], ["Ru", 6.193, 7.023, 33.103], ["Ru", 7.439, 4.715, 33.113], ["Ru", 0.599, 2.218, 33.03], ["Ru", 3.513, 11.711, 32.995], ["Ru", 4.908, 9.283, 33.084], ["Ru", 3.499, 6.913, 33.139], ["Ru", 4.7, 4.605, 33.078], ["Ru", 6.103, 2.319, 33.081], ["Ru", 8.861, 11.64, 33.018], ["Ru", 2.212, 9.334, 33.021], ["Ru", 7.537, 7.777, 35.22], ["Ru", 0.696, 5.427, 35.22], ["Ru", 2.031, 3.028, 35.184], ["Ru", 3.407, 0.703, 35.181], ["Ru", 6.187, 10.148, 35.192], ["Ru", 4.813, 7.769, 35.218], ["Ru", 6.113, 5.407, 35.242], ["Ru", 7.465, 3.076, 35.187], ["Ru", 0.7, 0.675, 35.153], ["Ru", 3.484, 10.162, 35.179], ["Ru", 2.126, 7.802, 35.21], ["Ru", 3.393, 5.386, 35.219], ["Ru", 4.743, 3.052, 35.216], ["Ru", 6.127, 0.709, 35.172], ["Ru", 8.911, 10.134, 35.176], ["Ru", 8.873, 7.001, 37.326], ["Ru", 2.053, 4.615, 37.328], ["Ru", 3.406, 2.262, 37.316], ["Ru", 6.176, 11.717, 37.312], ["Ru", 7.53, 9.361, 37.301], ["Ru", 6.157, 6.994, 37.319], ["Ru", 7.486, 4.629, 37.328], ["Ru", 0.693, 2.258, 37.304], ["Ru", 3.462, 11.72, 37.309], ["Ru", 4.814, 9.359, 37.315], ["Ru", 3.44, 6.987, 37.332], ["Ru", 4.77, 4.623, 37.326], ["Ru", 6.126, 2.267, 37.319], ["Ru", 8.888, 11.713, 37.296], ["Ru", 2.108, 9.368, 37.312]]}, "run_times": ["r²SCAN relaxation of a bulk crystal, in our DFT code, 2 runs (1 to 2 atoms): 4 to 7 s each on 8 vCPUs (AMD EPYC).", "r²SCAN relaxation of the bulk crystals on their common plane lattice, in our DFT code (2 atoms): 101 s on 16 vCPUs (Intel Xeon).", "search for the stack's forms with the learned potentials PET-MAD-XS and PET-MAD, 2 runs (248 atoms): 978 to 1,033 s each on 16 vCPUs (Intel Xeon).", "r²SCAN relaxation of the stack, in our DFT code, 3 runs (247 to 248 atoms): 1,525 to 1,846 s each on 32 vCPUs (AMD EPYC, Intel Xeon).", "r²SCAN single point of a strained bulk crystal, in our DFT code (2 atoms): 32 s on 16 vCPUs (AMD EPYC).", "r²SCAN single point, in our DFT code, in which at least one calculation stopped for want of memory: 1,355 s on 60 vCPUs (AMD EPYC).", "r²SCAN single point, in our DFT code, 2 runs (173 to 248 atoms): 143 to 203 s each on one H100.", "r²SCAN relaxation of one of the parted halves, in our DFT code (173 atoms): 80 s on one H100.", "r²SCAN single point, in our DFT code, in which at least one calculation stopped for want of memory: 941 s on 32 vCPUs (Intel Xeon).", "PBEsol relaxation of a bulk crystal, in our DFT code (2 atoms): 10 s on 8 vCPUs (AMD EPYC).", "PBEsol single point, in our DFT code, 2 runs (173 to 248 atoms): 70 to 102 s each on one H100.", "RPBE relaxation of a bulk crystal, in our DFT code (2 atoms): 7 s on 8 vCPUs (AMD EPYC).", "RPBE single point, in our DFT code, 2 runs (173 to 248 atoms): 69 to 112 s each on one H100.", "r²SCAN relaxation of one of the parted halves, in our DFT code (75 atoms): 210 s on 16 vCPUs (AMD EPYC).", "r²SCAN single point, in our DFT code, in which at least one calculation stopped for want of memory: 1,946 s on 16 vCPUs (Intel Xeon).", "r²SCAN single point, in our DFT code (75 atoms): 2,698 s on 32 vCPUs (Intel Xeon).", "PBEsol single point, in our DFT code (75 atoms): 958 s on 16 vCPUs (AMD EPYC).", "RPBE single point, in our DFT code (75 atoms): 986 s on 16 vCPUs (Intel Xeon).", "r²SCAN transmission in our DFT code (413 atoms): 278 s on one H100.", "PBEsol transmission in our DFT code (413 atoms): 237 s on one H100.", "LAK transmission in our DFT code (413 atoms): 361 s on one H100."]}